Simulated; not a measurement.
{"formula": "NiIr2Pt", "space_group": "Pmm2", "property": "electric field gradients and quadrupole couplings", "method": {"name": "r²SCAN", "program": "our DFT code", "known_error": "These runs use our DFT code's usual PAW data, as the ground state did."}, "notes": ["The gradients are for atoms at rest. Vzz is the tensor's principal value of largest size. A coupling is the size of eQVzz/h, for the isotope's tabulated quadrupole moment Q (Stone, IAEA, INDC(NDS)-0833, 2021). A site's number counts its element's sites in the structure's order.", "Spin–orbit coupling is left out, which can move the gradients at and beside Ir and Pt. In our tests it moved some heavy elements' by next to nothing, and Bi's in Bi₂Se₃ by over half.", "We haven't compared a gradient at Pt with measurement, so the known error doesn't cover it.", "The gradients are those of the magnetic state, whose order, uneven filling of the orbitals or slight distortion can give a site a gradient or an asymmetry that the structure's symmetry forbids. Where it makes a site's atoms differ, the largest is given. An NQR line leaves out the hyperfine field of that order, which would split it."], "caution": "Some of these results are doubtful; see the notes after them.", "values": {"sites": {"Ni": {"Vzz_1e21_V_per_m2": 1.93, "asymmetry": 0.11, "isotope": "61Ni", "quadrupole_coupling_size_MHz": 7.55, "highest_NQR_line_MHz": 3.78}, "Ir1": {"Vzz_1e21_V_per_m2": -2.46, "asymmetry": 0.86, "Vzz_axis": "along c (towards a neighbouring Ni)", "isotope": "191Ir", "quadrupole_coupling_size_MHz": 48.5, "highest_NQR_line_MHz": 27.1}, "Ir2": {"Vzz_1e21_V_per_m2": 5.37, "asymmetry": 0.52, "Vzz_axis": "along b", "isotope": "191Ir", "quadrupole_coupling_size_MHz": 106, "highest_NQR_line_MHz": 55.3}, "Pt": {"Vzz_1e21_V_per_m2": 2.83, "asymmetry": 0.89}}}, "structure": {"cell": {"a": 2.714, "b": 3.76, "c": 5.36}, "sites": [["Ni", "1a", 0, 0, 0], ["Ir", "1a", 0, 0, 0.4828], ["Ir", "1d", 0.5, 0.5, 0.2462], ["Pt", "1d", 0.5, 0.5, 0.7556]], "relaxed_in": "r²SCAN", "starting_structure": "a calculated one from the Alexandria database"}, "ground_state": {"method": "r²SCAN", "program": "our DFT code", "energy_above_hull_meV_per_atom": 72, "magnetic_order": "ferromagnetic", "kind_of_order_is_decided_in_this_method": false}, "notes_on_the_results": {"notes": ["By Löwdin's projections in our DFT code, Ir1's d orbitals hold 7.88 electrons, and dxy + dx²−y² − (dxz + dyz)/2 − dz² is −0.12, with z along the axis of Vzz; Ir2's d orbitals hold 7.88 electrons, and dxy + dx²−y² − (dxz + dyz)/2 − dz² is +0.03, with z along the axis of Vzz. These counts move charge from anions to cations, so they compare only between sites with like neighbours, and to about 0.03 electron. A positive imbalance makes Vzz more positive, but uneven p orbitals, which aren't counted, often outweigh it.", "The gradient at Pt is what is left of large parts that cancel.", "The gradient at Ir1 and Ir2 is less sure than the known error says.", "The gradient at Ni is less sure than the known error says. In our repeats of gradients over 0.3 × 10²¹ V/m² that passed our other checks, our DFT code's and VASP's sizes differed by over a quarter at 17 of 48 sites of Ni, against 4% of the sites of most other elements.", "At Ni and Pt, a coarser mesh of k-points may change the gradient by up to a quarter, or by 0.04 × 10²¹ V/m² where it is small.", "Where the asymmetry is near 1, Vzz's sign and axis say little.", "The remaining notes are on the crystal's structure and ground state.", "The magnetic order is undecided, since the lowest states are too close to rank with confidence. DFT often gives a metal weak moments that the real one lacks, so this one's may not be real."]}, "run_times": {"this_property": ["Our DFT code, r²SCAN single point with electric field gradients (4 atoms, 18,000 k-points, spin-polarised): 3.8 min on 16 vCPUs (Intel Xeon).", "Our DFT code, r²SCAN single point with electric field gradients on a coarser k-mesh as a check (4 atoms, 6,930 k-points, spin-polarised): 75 s on 16 vCPUs (Intel Xeon).", "Our DFT code, r²SCAN single point (4 atoms, 3,920 k-points, spin-polarised): 86 s on 16 vCPUs (Intel Xeon).", "Together these used 1.7 vCPU-hours."]}}